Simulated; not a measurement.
{"formula": "CaZr4O9", "space_group": "C2/m", "property": "large polarons", "method": {"name": "r²SCAN, by Fröhlich's model and Feynman's solution of it, from the band masses, the Born charges and the vibrations at Γ", "program": "dft", "known_error": "In our tests on six simple semiconductors and halides, the electrons' coupling lay within 20% of the value that follows from measurements in five (listed by Devreese, arXiv:cond-mat/0004497) and was half of it in CuCl (whose measured phonon we took from memory), and holes, edges of d or f bands and compounds of Pb, Bi or Po weren't tested."}, "notes": ["Masses are in electron masses, at the polar phonons' energy from each band edge, and α is the Fröhlich coupling. The model leaves out short-range forces, which can trap a carrier whatever its α.", "The remaining notes are on the crystal's structure and ground state.", "The gap in r²SCAN is typically 20 to 30% too narrow, by our tests."], "caution": "Some of these results are doubtful; see the notes after them.", "structure": {"cell": {"a": 32.681, "b": 3.473, "c": 6.134, "beta": 92.28}, "sites": [["Ca", "2a", 0, 0, 0], ["Ca", "2d", 0, 0.5, 0.5], ["Zr", "4i", 0.0873, 0, 0.6688], ["Zr", "4i", 0.1919, 0, 0.3962], ["Zr", "4i", 0.2934, 0, 0.1161], ["Zr", "4i", 0.3951, 0, 0.8257], ["O", "4i", 0.0263, 0, 0.6928], ["O", "4i", 0.0727, 0, 0.0606], ["O", "4i", 0.1286, 0, 0.3949], ["O", "4i", 0.182, 0, 0.7578], ["O", "4i", 0.2301, 0, 0.1196], ["O", "4i", 0.2842, 0, 0.4764], ["O", "4i", 0.3314, 0, 0.8397], ["O", "4i", 0.39, 0, 0.1828], ["O", "4i", 0.4318, 0, 0.5612]], "relaxed_in": "r²SCAN", "starting_structure": "a calculated one from the Alexandria database"}, "values": {"electron_frohlich_coupling": null, "electron_polaron_binding_meV": null, "electron_polaron_mass_m_e": null, "hole_frohlich_coupling": null, "hole_polaron_binding_meV": null, "hole_polaron_mass_m_e": null, "mean_longitudinal_polar_phonon_meV": null}, "ground_state": {"method": "r²SCAN", "program": "dft", "energy_above_hull_meV_per_atom": 102, "magnetic_order": "none"}, "notes_on_the_results": {"notes": ["A vibration at Γ is imaginary, at 113i cm⁻¹, so the crystal would distort. That vibration's kinetic energy is 91% Ca.", "ε∞ is 4.52. What follows is for the undistorted crystal, and leaves out any vibration that stays imaginary with the long wave's own field. By the others, 1/ε∞ − 1/ε₀, as a mean over directions, is 0.177. The longitudinal polar modes that screen most lie between 34 and 90 meV. Of all this, only ε∞ counts as a value.", "Electrons, at Γ: the conductivity mass is 1.3, and α uses ⟨√m⟩² = 2.1. Summed over the polar modes, α is 3.77, and with a mean phonon of 69 meV the length √(ħ/2mω) is 5.1 Å. The polaron is bound by 273 meV, and its mass is 9.0. With the band's anisotropy, the coupling is taken to add to the polaron's mass as α = 5.96 would in a round band. By direction and band, the masses run from about 0.54 to 33 or more, so one mass stands for them only roughly. The polaron's mass is unsure, since at so strong a coupling it rises steeply with any error in α, and the carrier may trap itself. None of these numbers for the electrons counts as a value, since the crystal would distort.", "Holes, at Γ: the conductivity mass is 3.4, and α uses ⟨√m⟩² = 4.5. Summed over the polar modes, α is 5.42, and with a mean phonon of 69 meV the length √(ħ/2mω) is 3.5 Å. The polaron is bound by 407 meV, and its mass is 54. With the band's anisotropy, the coupling is taken to add to the polaron's mass as α = 7.13 would in a round band. By direction and band, the masses run from about 1.8 to 17 or more, so one mass stands for them only roughly. The polaron's mass is unsure, since at so strong a coupling it rises steeply with any error in α, and the carrier may trap itself. None of these numbers for the holes counts as a value, since the crystal would distort.", "The remaining notes are on the crystal's structure and ground state.", "Another structure of this formula, one from the Materials Project in space group C2/c, lies 98 meV per atom below the crystal."]}, "run_times": {"this_property": ["r²SCAN DFPT Γ-point phonons, permittivity and Born charges with their ground state (28 atoms, 64 k-points, further k-points of its own for the field's response): 8 s on one H100 GPU.", "r²SCAN single point with band energies (28 atoms, 49 k-points, bands at 105 k-points): 50 s on 4 vCPUs (AMD EPYC 9R45).", "Together these used 3.3 vCPU-minutes and 8 s of an H100."]}}